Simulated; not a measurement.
{"property": "XPS core-level shifts at a defect", "host": "bulk hexagonal BN", "formula": "BN", "space_group": "P6_3/mmc", "defect": "Al on a site of B next to N on a site of B", "symbol": "Al_B–N_B(0)", "charge": 0, "series": ["Core-level shifts of Al in bulk hexagonal BN", "Core-level shifts of the host's atoms around a guest on a site of B next to N on a site of B in bulk hexagonal BN"], "method": "Every value is calculated by DFT, and not measured, in the plane-wave PAW program VASP 6.6.1. The cell has 168 sites, on the measured lattice (Wyckoff, Crystal Structures, volume 1, 1963), with one mean-value k-point, a cutoff of 410 eV and the PAW files Al_GW, B_GW and N. The start is the lowest state of this charge in an earlier search of many sites, shapes and spins, in r²SCAN and HSE06. Its relaxation is in the meta-GGA r²SCAN, as a closed shell. That state's bonds, charges and core levels are used to choose at most three atoms, within 5.5 Å of the defect. On that structure, r²SCAN, the screened hybrid HSE06 and the GGA PBEsol give each one's binding energy as the difference of two total energies (ΔSCF), without and with a whole core hole. Its electron leaves the cell, the valence electrons relax, and the atoms and the other core electrons are held. The hole has no spin, and there is no spin–orbit coupling. Such an energy holds a constant of the PAW file, so only its shift is given, from a reference in the same supercell. Our own code aligns each cell with the perfect one by its far atoms' core levels, and takes out the potential of a charged defect's images, as Kumagai and Oba's point charges (Phys. Rev. B 89, 195205) in the crystal's calculated static permittivity. Bader charges are from critic2, with the smooth valence density summed in the whole density's basins, so they can differ from all-electron ones. The warm-ups start from neutral atoms' density, which in a charged cell draws a harmless warning from VASP's mixer (BRMIX).", "definitions": "A positive shift is to a higher binding energy. It's that between two peaks of one sample, with one Fermi level, in the limit of few defects. A defect that moves the Fermi level also moves all the peaks together, which isn't counted. A charged defect's own potential is counted, with no screening by free carriers or by a nearby defect of the other sign. The initial-state part is from the Kohn–Sham core level in the ground state, and the screening part is the rest, which is negative where the electrons screen the hole better than at the reference. The final state is the one that an SCF with a closed shell reached, and there are no satellites, widths or intensities. Few atoms lie beside a dilute defect, so a shift doesn't show that its peak could be seen. A small v is a vacancy.", "lab_check": "This method missed its lab check, whose mark was a mean miss of 25%. On 36 shifts of a host's atom with one or two known bonds changed, r²SCAN's mean miss was 0.63 eV, or 56% of the measured shifts' mean size (59% in HSE06 and 52% in PBEsol). Of the 34 that were measured at 0.3 eV or more, it gave 33 the right sign and 1 almost no shift, but it gave the smaller shift of Si–H in silicon the wrong sign. All are lines of O, C, Si, Ge or As, so no metal's line was checked, and none was measured at a lone defect in a bulk crystal. They are of the same bond at a surface, at an interface or in a film, where its strain, screening and charge differ. Our shift was too large in 13 of the 14 where our defect was charged (mostly O–H), and too small in 15 of the 22 where it was neutral. On 6 shifts between two forms of a guest, mostly in heavily doped or implanted samples, r²SCAN's mean miss was 2.55 eV (89%), with every sign right. Most of that miss is from two shifts in SiO₂ between forms of opposite charge, which it made about 2.5 times too large.", "known_error": "In our tests in r²SCAN, a cell about twice as large moved 35 shifts at 16 charged defects by a mean 0.02 eV (1.5% of their mean size) and at most 0.08, and 12 shifts at 6 neutral ones by a mean 0.04 eV (6%) and at most 0.15, at a deep defect in silicon. A cutoff of 600 eV with harder PAW files for the light elements moved 20 shifts by a mean 0.01 eV (0.7%). Like atoms' core levels in the perfect cells differ by up to 0.04 eV, and mostly by under 0.01, so a shift of under 0.1 eV means little. Searching 61 defects again, with three times the random moves, found a lower state at 7 of their 183 stable charges (4%).", "notes": ["In our tests on a few gas molecules, the frozen core of this PAW file for Al put two Al 2p shifts a mean 0.15 eV (12%) off all-electron ΔSCF's in PySCF."], "lines": [{"line": "Al 2p", "atom": "Al2", "which": "the defect's own Al", "neighbours_in_r²SCAN": "4 N at 1.75 to 2.08 Å", "Bader_charge_in_r²SCAN_e": 2.4, "against": "the line of Al_B(0) in the same crystal", "shift_eV": {"r²SCAN": 0.17, "HSE06": 0.17, "PBEsol": 0.17}, "agreement_between_methods": "The three methods agree on the sign. They span 0.00 eV, or 0% of their mean size.", "parts_in_r²SCAN_eV": {"initial_state": 0.21, "screening": -0.04}, "alignment_and_images_included_in_r²SCAN_eV": -0.02, "reference_sites_in_r²SCAN": [{"neighbours": "4 N at 1.75 to 2.09 Å", "Bader_charge_e": 2.4}]}, {"line": "N 1s", "atom": "N1", "which": "part of the defect itself, on no site of N's own or sharing one", "neighbours_in_r²SCAN": "3 N at 1.42 to 1.50 Å", "Bader_charge_in_r²SCAN_e": 0.01, "against": "the line of N in the perfect crystal", "shift_eV": {"r²SCAN": 3.3, "HSE06": 3.37, "PBEsol": 3.29}, "agreement_between_methods": "The three methods agree on the sign. They span 0.08 eV, or 2% of their mean size.", "parts_in_r²SCAN_eV": {"initial_state": 3.57, "screening": -0.27}, "alignment_and_images_included_in_r²SCAN_eV": 0.06, "reference_sites_in_r²SCAN": [{"neighbours": "3 B at 1.45 Å", "Bader_charge_e": -2.22}]}, {"line": "N 1s", "atom": "N6", "which": "of the N at and around the defect, the one with the largest negative initial-state shift, which is on or near a site of its own, 1.7 Å from the nearest part of the defect", "neighbours_in_r²SCAN": "2 B at 1.40 to 1.41 Å and 1 Al at 1.75 Å", "Bader_charge_in_r²SCAN_e": -2.25, "against": "the line of N in the perfect crystal", "shift_eV": {"r²SCAN": -1.28, "HSE06": -1.3, "PBEsol": -1.23}, "agreement_between_methods": "The three methods agree on the sign. They span 0.07 eV, or 6% of their mean size.", "parts_in_r²SCAN_eV": {"initial_state": -1.26, "screening": -0.02}, "alignment_and_images_included_in_r²SCAN_eV": 0.06, "reference_sites_in_r²SCAN": [{"neighbours": "3 B at 1.45 Å", "Bader_charge_e": -2.22}]}], "structure_in_r²SCAN": {"shape": "One N lies 0.35 Å from a 3-fold site of B, with 3 N at 1.42 to 1.50 Å. One Al lies 0.95 Å from a 3-fold site of B, with 4 N at 1.75 to 2.08 Å. Those two atoms are 2.80 Å apart.", "largest_force_eV_per_Å": 0.03, "triplet_above_the_closed_shell_at_this_structure_and_k_point_eV": 3.61, "nearest_and_most_shifted_atoms": {"columns": "atom, x, y and z (Å from the defect's middle), Bader charge (e), and initial-state shift (eV; Al 2p, B 1s and N 1s) from its own site in the perfect crystal, or for one of the defect's own atoms from its reference", "rows": ["N1 0.642 -1.062 0.651 +0.01 +3.57", "Al2 -0.642 1.062 -0.650 +2.40 +0.21", "N3 0.737 0.221 0.046 -1.46 +0.07", "N4 1.849 -1.810 0.280 -1.50 +1.10", "N5 -0.620 -1.768 0.235 -1.50 +1.23", "N6 -2.056 0.311 0.043 -2.25 -1.26", "N7 -0.662 2.724 -0.082 -2.24 -1.22", "N8 -0.663 1.068 -2.731 -2.31 +1.43", "B9 3.095 -1.069 0.334 +2.21 +0.05", "B10 1.876 1.048 0.250 +2.21 -0.16", "B11 1.841 -3.240 0.300 +2.21 -0.06", "B12 -0.638 -3.210 0.302 +2.21 +0.06", "B13 -1.931 -1.073 0.232 +2.21 -0.14", "B14 0.589 3.325 0.155 +2.22 -0.33", "B15 -3.219 1.092 0.201 +2.22 -0.36", "B16 -1.921 3.328 0.153 +2.22 -0.31", "B17 -0.663 2.547 -2.968 +2.21 +0.79", "B18 -1.943 0.329 -2.963 +2.21 +0.76"]}, "references": {"Al_B(0)": "One Al lies 0.96 Å from a 3-fold site of B, with 4 N at 1.75 to 2.09 Å."}, "primitive_cell_Å": ["2.5040 0.0000 0.0000", "-1.2520 2.1685 0.0000", "0.0000 0.0000 6.6610"], "supercell_matrix": [[-2, 3, -1], [-2, 3, 1], [5, 3, -1]], "nearest_image_Å": 12.8}, "run_times": ["r²SCAN relaxation in VASP, with core levels and a triplet's single point, 2 runs (168 atoms): 542 to 607 s each on 16 vCPUs (AMD EPYC, Intel Xeon).", "r²SCAN relaxation of the perfect cell in VASP, with core levels (168 atoms): 107 s on 16 vCPUs (AMD EPYC).", "r²SCAN single point in VASP, and its Bader charges in critic2, 3 runs (168 atoms): 171 to 213 s each on 16 vCPUs (AMD EPYC, Intel Xeon).", "r²SCAN single points without a core hole and with each, in VASP, from a semilocal warm-up, 3 runs (168 atoms): 354 to 498 s each on 16 vCPUs (AMD EPYC).", "HSE06 single point without a core hole, in VASP, from a semilocal warm-up, 3 runs (168 atoms): 502 to 569 s each on 16 vCPUs (AMD EPYC, Intel Xeon).", "HSE06 single point with a core hole, in VASP, from a semilocal warm-up, 5 runs (168 atoms): 415 to 500 s each on 16 vCPUs (AMD EPYC, Intel Xeon).", "PBEsol single points without a core hole and with each, in VASP, from a semilocal warm-up, 3 runs (168 atoms): 113 to 228 s each on 16 vCPUs (AMD EPYC).", "PBEsol single point without a core hole, in VASP, from a semilocal warm-up (168 atoms): 57 s on 16 vCPUs (AMD EPYC)."]}